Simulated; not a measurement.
{"formula": "NaCdAs", "space_group": "Pnma", "property": "point defect", "of": {"defect": "Mn on Cd's site"}, "method": {"name": "HSE06 supercell at one k-point, with the atoms held where r²SCAN left them after a search in PBEsol, and corrected for its size", "program": "VASP 6.6.1, with our DFT code for the band gap and the permittivities, and pydefect 0.10.1 for the correction", "known_error": "Twelve levels of V to Ni in five semiconductors, none an oxide or halide, lay 0.2 eV too near the valence band on average and up to 0.75; those tests had no host whose gap r²SCAN closes."}, "notes": ["Charges from +3 to −3 were calculated, in a supercell of 48 atoms whose images lie 11.1 Å apart. There, at one mean-value k-point, away from Γ, VASP relaxed 39 defect structures with PBEsol, and then, with r²SCAN, the best at each charge that the defect held. A relaxation stops, often at its first step in the second functional, once it is predicted to gain under 4 meV more in the first or 8 meV in the second, and that gain is counted. One that runs out of steps may have up to 50 meV left. The size correction (after Kumagai and Oba) uses a static permittivity of 22, from our DFT code's perturbation theory with r²SCAN. That functional gives this crystal a direct gap of only 0.09 eV, so the permittivity is a rough one, from a coarse k-mesh that avoids the points of high symmetry.", "Where Mn has a partly filled d or f shell, its levels are less sure, since its structures and spins come from semilocal functionals, and a hybrid too can misplace such a shell.", "Only the nearest neighbours are listed, so longer bonds may be left out."], "caution": "The crystal's structure or ground state is in some doubt; see the notes after the results.", "structure": {"cell": {"a": 7.549, "b": 4.461, "c": 8.071}, "sites": [["Na", "4c", 0.018, 0.25, 0.1741], ["Cd", "4c", 0.1507, 0.25, 0.5749], ["As", "4c", 0.2782, 0.25, 0.8912]], "relaxed_in": "r²SCAN", "starting_structure": "a measured one from the Crystallography Open Database"}, "values": {"host_band_gap_eV": 0.23, "stable_charges": [0], "transition_levels": []}, "ground_state": {"method": "r²SCAN", "program": "our DFT code", "energy_above_hull_meV_per_atom": 0, "magnetic_order": "none"}, "notes_on_the_results": {"notes": ["VASP then ran HSE06 on two of the defect's structures and on the perfect cell, with the atoms held. Those are the states that were stable in r²SCAN or might become so, with any other spin that lay lowest in PBEsol but that neither of the two could hold, and the hybrid hasn't tested any other charge. The valence-band top is the perfect cell's highest level, moved by r²SCAN's step from its k-point to the true top, and the gap of 0.2 eV is HSE06's by our DFT code.", "The defect is neutral at every Fermi level, with no level found in the gap. No positive state was found to be stable in the gap. No negative state was found to be stable in the gap.", "Counting from the valence-band top, the study from r²SCAN's energies, in the same gap, has no level in the gap.", "At a charge of 0, with five unpaired electrons and 97% of the atoms' spin on one Mn, it has 4 As at 2.63 to 2.68 Å and 2 Na at 3.26 Å, where Cd had 4 As at 2.73 to 2.82 Å and 2 Na at 3.27 Å.", "In HSE06 some of the charge is in a band at a charge of +3, so that state is left out.", "The remaining notes are on the crystal's structure and ground state.", "Learned potentials relaxed some other structures of this formula and put them higher, and DFT didn't calculate them, so one may still be lower.", "In r²SCAN, a gap as narrow as this crystal's is often half the real one, or less."]}, "run_times": {"this_property": ["Our DFT code, r²SCAN single point (12 atoms, 45 k-points): 13 s on 4 vCPUs (AMD EPYC).", "Our DFT code, HSE06 single point (12 atoms, 54 k-points): 41 s on 16 vCPUs (AMD EPYC).", "Our DFT code, HSE06 single point with band energies, 2 runs (12 atoms, 54 k-points, bands at 4 k-points): 80 to 98 s each on 16 vCPUs (AMD EPYC).", "Our DFT code, r²SCAN single point with band energies (12 atoms, 72 k-points, bands at 4 k-points): 19 s on 4 vCPUs (Intel Xeon).", "Our DFT code, r²SCAN DFPT permittivity and Born charges with their ground state (12 atoms, 45 k-points): 3.4 min on 16 vCPUs (AMD EPYC).", "Our DFT code, r²SCAN DFPT Γ-point phonons with their ground state (12 atoms, 45 k-points): 11 min on 16 vCPUs (AMD EPYC).", "pydefect, finite-size charge corrections, 43 runs: 2 to 4 s each on 4 vCPUs, summing to 1.8 min.", "Its runs, timed or not, include those on the perfect crystal, and the semilocal search for the defect's structures."]}}